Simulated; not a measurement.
{"what": "Modifying a surface, as before an etch: added O, on diamond(100)-(2×1), with one H on each dimer atom", "coverage": "1 O atom in the cell, which is 1.0 per nm², or 1/16 for each (1×1) cell of the unreconstructed face", "series": "The coverage changes, through 1, 2, 8 and 16 in the cell.", "method": "Plane-wave PAW DFT in our DFT code, with a smooth cutoff centred on 570 eV, a Γ-centred 3×3 mesh, a dipole correction, and Gaussian smearing of 0.02 eV, extrapolated to zero. Slabs and gases were relaxed in r²SCAN+rVV10. RPBE, rev-vdW-DF2 and HSE06 are single points on the r²SCAN+rVV10 structures and lattice, and of those only rev-vdW-DF2 has dispersion. The cell keeps the untreated lattice, so a modified layer can be strained. Energies have no zero-point, thermal or spin–orbit terms, and none is a barrier. Each slab's energy had a search for lower electronic states, spin-polarised ones included (a lighter one in HSE06). Each gas is the lowest of a few shapes, in each functional's own lowest spin, which needn't be the measured ground state.", "starting_surface": "C₁₂₈H₃₂, over 101.2 Å². The slab was cut from the bulk crystal, with 8 atomic layers and a back of H-ended dimers. The lowest 3 layers and their H are held.", "search": "Basin hopping with short anneals, on the learned potentials PET-MAD-XS and PET-MAD-S (1.6), which have no spin, tried 3,668 structures, with the added atoms on the surface, in its bonds and beneath it. The surface's own atoms could move, but none was added or lost. A structure didn't count if a molecule had come off, if two like added atoms had bonded, if one lay among the held atoms, or if it stood over 6 Å above the starting top. DFT calculated 4 of them and relaxed 4, with PET-MAD-S choosing the optimiser's steps. The lowest in this cell needn't be the real surface's form, nor one that it can reach.", "known_errors": "This kind's check against measurements passed for structures, and missed for energies and levels. In r²SCAN+rVV10, 25 bond lengths of adatoms on metals, Si and Ge were off by a mean 1.3% (0.03 Å), and the commonest site was right in all 30 layers, though for I on Ni(100) the lowest structure was a rebuilt one, and not the measured overlayer. It overbound H, O, Cl and I on metals by a mean 12% of the bond to the free atom (0.41 eV in 14 cases, against a mark of 8%), and by 28% in the four with a halogen. On those 14, rev-vdW-DF2 erred by 12% and RPBE by 5%. They take the lowest calculated coverage, which can be below the measured one. In r²SCAN+rVV10, eight changes of a work function, ionisation energy or electron affinity were off by a mean 38% (0.51 eV, against a mark of 25%), and 11 of 12 measured signs were right. The largest error was 87% (2.6 eV), for O on diamond, where the search found a rebuilt layer that the real surface needn't have. No binding energy was checked on a semiconductor. Against nine measured enthalpies of reactions among main-group gases, the bare electronic energies were off by a mean 2% (0.16 eV) in r²SCAN+rVV10, 8% in RPBE, 5% in rev-vdW-DF2 and 2% in HSE06. Against four of tungsten's fluorides, which also lack spin–orbit coupling, r²SCAN+rVV10 overbound by a mean 7% (0.9 eV). Removal energies haven't been checked against measurements, and aren't etch rates. They can jump by several eV between coverages, with how well the hole heals. Of about 1,600 whose remaining atoms another calculation also reached, a fifth were over 10% lower with the rest in its lowest known form. RPBE's removal energies can be far below the others'. In one test each on Si, TiN and HfO₂, relaxing the slabs in RPBE at its own volume raised them by 1, 5 and 19% (up to 0.65 eV), which closed under a fifth of that difference. A second search, twice as hard and from another seed, ended over 0.05 eV a cell above or below the first in 3 of 78 plain overlayers, and in 33 of 76 rebuilt layers. Those 33 differed by a median 3% of the mean reaction energy (0.04 eV), and four by over 10%. On the same structures and one k-point, VASP differed from our DFT code by a mean 0.7% in both 173 reaction energies (0.01 eV) and 100 removal energies (0.03 eV). Lower structures can still have been missed. A rebuilt layer's shift of levels depends on the structure that its search ended in, which all the methods share. In 76 such layers a second search moved it by a mean 22% (0.24 eV) in r²SCAN+rVV10, and by up to 2 eV, with a change of sign. It moved 78 plain overlayers' shifts by a mean 4%, and seven of those by 0.05 to 0.5 eV.", "lowest_structure_in_r²SCAN+rVV10": "Back bonds broken in the cell: 1. Added atoms that lie beneath a neighbour: 0.", "reaction_energies_eV (negative is downhill)": [{"reaction": "1/2 O₂(g) → O(surface)", "mean_from_the_starting_surface": {"r²SCAN+rVV10": -1.76, "RPBE": -1.1, "rev-vdW-DF2": -1.68, "HSE06": -1.58}, "methods_on_its_sign": "they agree"}, {"reaction": "O(g) → O(surface)", "mean_from_the_starting_surface": {"r²SCAN+rVV10": -4.59, "RPBE": -3.99, "rev-vdW-DF2": -4.76, "HSE06": -4.29}, "methods_on_its_sign": "they agree"}, {"reaction": "H₂O(g) → O(surface) + H₂(g)", "mean_from_the_starting_surface": {"r²SCAN+rVV10": 0.73, "RPBE": 1.26, "rev-vdW-DF2": 0.74, "HSE06": 1.04}, "methods_on_its_sign": "they agree"}], "taking_off_an_atom": {"about": "The energy to take one atom of the surface into the gas, alone or with ligands from within 5 Å. PET-MAD-S ranked up to 12 unlike atoms that have enough within that reach, mostly with only their own and the nearest others, and DFT relaxed what the easiest of those left behind. That had no further search, so each value is an upper bound on its reaction's energy in this cell. A lone atom was taken from a modified site. Bonds and moves are net changes, since a like atom can drop into the hole. Only these products were tried.", "from_this_surface": [{"leaves_as": "CH(g)", "its_unpaired_electrons_in_r²SCAN+rVV10": 1, "energy_eV": {"r²SCAN+rVV10": 8.35, "RPBE": 7.71, "rev-vdW-DF2": 8.47, "HSE06": 8.48}, "methods_on_the_sign": "they agree", "bonds_cut": {"C–C": 2, "C–O": 1}, "net_bonds_gained_by_the_rest": {"C–O": 1}, "its_ligands": "It had 1 of its 1 ligand already.", "atoms_tried": 8, "largest_move_of_the_rest_Å": 1.54}, {"leaves_as": "CO(g)", "its_unpaired_electrons_in_r²SCAN+rVV10": 0, "energy_eV": {"r²SCAN+rVV10": 4.24, "RPBE": 3.36, "rev-vdW-DF2": 4.39, "HSE06": 4.26}, "methods_on_the_sign": "they agree", "bonds_cut": {"C–C": 2, "C–H": 1, "C–O": 1}, "net_bonds_gained_by_the_rest": {"C–H": 1}, "its_ligands": "It had 1 of its 1 ligand already.", "atoms_tried": 5, "largest_move_of_the_rest_Å": 1.29, "with_the_rest_in_its_lowest_known_form": {"about": "Another calculation reached a lower structure of the remaining atoms, by taking CO₂ off the surface with added O (2 in the cell). Getting there from this one may take several hops, which weren't calculated.", "energy_eV": {"r²SCAN+rVV10": 3.61, "RPBE": 2.4, "rev-vdW-DF2": 3.36, "HSE06": 3.69}}}], "from_the_starting_surface": [{"leaves_as": "CH(g)", "its_unpaired_electrons_in_r²SCAN+rVV10": 1, "energy_eV": {"r²SCAN+rVV10": 10.74, "RPBE": 10.02, "rev-vdW-DF2": 10.79, "HSE06": 11.13}, "methods_on_the_sign": "they agree", "bonds_cut": {"C–C": 3}, "its_ligands": "It had 1 of its 1 ligand already.", "atoms_tried": 3, "largest_move_of_the_rest_Å": 0.38}]}, "the_modified_layer": {"about": "All in r²SCAN+rVV10, as means over each group. For the surface's own atoms, two numbers are the values before and after the modification. Bonds are judged by distance. A back bond joins two of the starting surface's atoms, other than H and terminal groups, and counts as broken once it's 25% longer or another atom has gone into it. ICOHP (more negative for a stronger covalent bond, and not a bond energy) and the bond order ICOBI come from our DFT code's own, still provisional projection, and compare only between bonds of the same elements. Bader's charges are left out where their basins are in doubt. Löwdin's depend on the projection, and show only trends.", "added_atoms": [{"atoms": "1 O, bonded to 2 C", "height_over_those_Å": 0.82, "Bader_charge_e": -1.11, "Löwdin_charge_e": -0.37, "O–C": {"length_Å": 1.421, "ICOHP_eV": -11.69, "ICOBI": 0.94}}], "lowest_and_highest_added_atom_over_the_starting_top_Å": [-0.13, -0.13], "mean_distance_to_the_nearest_like_added_atom_Å": {"O": 10.06}, "the_surface's_atoms": [{"atoms": "2 C, bonded to 1 O of the added atoms", "rise_Å": 0.07, "Bader_charge_e": [0.01, 0.52], "change_of_Löwdin_charge_e": 0.23, "back_bonds_an_atom": {"before": 3.0, "kept": 2.0, "broken": 1.0}, "kept_back_bonds": {"to": "C", "length_Å": [1.538, 1.532], "ICOHP_eV": [-10.65, -10.8], "ICOBI": [0.972, 0.958]}}], "broken_back_bonds_in_the_cell": 1}, "levels_eV": {"about": "The edges are the highest filled and lowest empty levels on the mesh, from the vacuum over the top face. The whole slab's are often states of its untreated back, so the upper half's take only levels with a third or more of their weight above about the starting slab's middle, and can jump by 1 eV or more as a level crosses that share. They are a thin slab's, which may be surface states, and aren't the bulk's ionisation energy or electron affinity.", "edges": {"r²SCAN+rVV10": {"before": {"whole_slab": [-4.39, -0.44], "upper_half": [-4.39, -0.44]}, "after": {"whole_slab": [-4.65, -0.69], "upper_half": [-4.65, -0.47]}}, "HSE06": {"before": {"whole_slab": [-4.87, -0.55], "upper_half": [-4.87, -0.55]}, "after": {"whole_slab": [-5.13, -0.81], "upper_half": [-5.13, -0.58]}}}, "rise_of_the_vacuum_level_over_the_held_atoms'_potential": {"r²SCAN+rVV10": 0.25, "RPBE": 0.24, "rev-vdW-DF2": 0.24, "HSE06": 0.27}}, "other_structures": {"others_that_r²SCAN+rVV10_relaxed_to_within_0.01_to_0.2_eV_a_cell": 2, "some_with_other_sites_or_bonds (which needn't be the next lowest)": [{"r²SCAN+rVV10_energy_above_this_one_eV_a_cell": 0.06, "added_atoms": "1 O bonded to 1 C and 1 H. Broken bonds of the surface's own: 0."}]}, "structure": {"about": "Relaxed in r²SCAN+rVV10, in Cartesian Å, and without its 80 deepest atoms.", "cell": [[10.062, 0.0, 0.0], [0.0, 10.062, 0.0], [0.0, 0.0, 28.0]], "added": ["O 2.52 7.56 10.00"], "others": ["H 10.06 8.78 10.14", "H 5.03 8.78 10.14", "H 7.55 8.79 10.13", "H 7.55 3.76 10.13", "H 2.52 3.71 10.13", "H 0.00 3.76 10.13", "H 5.03 3.76 10.13", "H 5.04 6.33 10.12", "H 10.06 6.33 10.12", "H 7.55 6.31 10.11", "H 7.55 1.28 10.10", "H 2.52 1.33 10.10", "H 5.03 1.28 10.10", "H 0.00 1.28 10.10", "H 2.52 9.54 9.91", "H 2.52 5.57 9.87", "C 2.52 8.73 9.19", "C 2.52 6.40 9.17", "C 5.03 8.38 9.13", "C 0.00 8.38 9.13", "C 7.55 8.37 9.12", "C 7.55 3.34 9.12", "C 5.03 3.34 9.12", "C 10.06 3.34 9.12", "C 5.03 6.75 9.11", "C 0.00 6.75 9.11", "C 7.55 6.75 9.11", "C 2.52 3.33 9.10", "C 7.55 1.72 9.10", "C 10.06 1.72 9.10", "C 5.03 1.72 9.10", "C 2.52 1.73 9.09", "C 3.77 8.77 8.32", "C 1.26 8.77 8.32", "C 6.29 8.74 8.32", "C 8.81 8.74 8.32", "C 6.29 3.71 8.31", "C 8.80 3.71 8.31", "C 3.78 3.70 8.30", "C 1.25 3.70 8.30", "C 3.77 6.36 8.30", "C 1.26 6.36 8.30", "C 6.29 6.40 8.29", "C 8.81 6.40 8.29", "C 6.29 1.37 8.29", "C 8.80 1.37 8.29", "C 3.78 1.37 8.28", "C 1.25 1.37 8.28", "C 6.29 0.01 7.49", "C 6.29 5.04 7.49", "C 8.80 0.01 7.49", "C 8.80 5.04 7.49", "C 3.78 0.02 7.48", "C 1.25 0.02 7.48", "C 3.78 5.03 7.48", "C 1.25 5.03 7.48", "C 3.74 7.59 7.35", "C 1.29 7.59 7.35", "C 6.29 7.59 7.31", "C 8.81 7.59 7.31", "C 6.29 2.56 7.31", "C 8.80 2.56 7.31", "C 3.78 2.56 7.30", "C 1.25 2.56 7.30", "C 7.55 5.04 6.57", "C 7.55 0.01 6.57", "C 5.03 0.01 6.56", "C 10.06 0.01 6.56", "C 5.03 5.03 6.56", "C 10.06 5.03 6.56", "C 2.52 0.01 6.56", "C 2.52 5.03 6.56", "C 5.02 7.59 6.47", "C 0.01 7.59 6.47", "C 2.52 7.58 6.47", "C 7.55 7.59 6.46", "C 7.55 2.56 6.46", "C 5.03 2.56 6.45", "C 10.06 2.56 6.45", "C 2.52 2.56 6.45"]}, "run_times": ["r²SCAN+rVV10 relaxation of the starting surface in our DFT code, with other functionals' single points (160 atoms): 915 s on 16 vCPUs (Intel Xeon).", "r²SCAN+rVV10 relaxations of a gas in our DFT code, with other functionals' single points, 6 runs (1 to 3 atoms): 29 to 1,543 s each on 8 vCPUs (AMD EPYC).", "relaxations with the treatment undone, on the learned potential PET-MAD-S (1.6): 91 s on 16 vCPUs (Intel Xeon).", "r²SCAN+rVV10 relaxations of the surfaces that products leave behind, in our DFT code, with other functionals' single points, 2 runs (158 to 159 atoms): 6,052 to 6,611 s each on 16 vCPUs (Intel Xeon).", "HSE06 single points in our DFT code, from r²SCAN+rVV10's states, 2 runs (158 to 161 atoms): 96 to 101 s each on one H100.", "a look for atoms to remove, on the learned potential PET-MAD-S (1.6), 2 runs: 74 to 99 s each on 16 vCPUs (AMD EPYC 9755, Intel Xeon).", "basin hopping on the learned potentials PET-MAD-XS and PET-MAD-S (1.6), 2 runs (161 atoms): 3,136 to 3,460 s each on 16 vCPUs (AMD EPYC).", "r²SCAN+rVV10 relaxations of a coverage's candidates in our DFT code, with other functionals' single points (161 atoms): 3,265 s on 16 vCPUs (Intel Xeon)."]}